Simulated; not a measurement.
{"formula": "Y4Ir3Ag", "space_group": "P4/mmm", "property": "Mössbauer parameters", "of": {"nucleus": "193Ir"}, "method": {"name": "r²SCAN", "program": "dft", "known_error": "In our tests its isomer shifts missed 7 measured ones by 0.12 mm/s on average, of a range of 2.5, but none was in an alloy."}, "notes": ["The hyperfine field rests on the calculated magnetic order, leaves out its orbital and dipolar parts, which can be as large, and isn't given as a value. It has hardly been tested at this nucleus, and may be several times off.", "The isomer shift is against Ir metal, from the density at the nucleus by a straight line that is fitted to the measured shifts of 7 sites. So few sites make the known error itself unsure, and five of them are complex ions, which we calculated in salts of our own choice. We have compared this nucleus's splitting with measurement in only one oxide, where they agreed.", "Spin–orbit coupling is left out, which can move the gradients at and beside Ir. In our tests it moved some heavy elements' by next to nothing, and Bi's in Bi₂Se₃ by over half."], "caution": "The crystal's structure or ground state is in some doubt; see the notes after the results.", "structure": {"cell": {"a": 4.901, "c": 6.909}, "sites": [["Y", "4i", 0, 0.5, 0.2415], ["Ir", "1a", 0, 0, 0], ["Ir", "1b", 0, 0, 0.5], ["Ir", "1c", 0.5, 0.5, 0], ["Ag", "1d", 0.5, 0.5, 0.5]], "relaxed_in": "r²SCAN", "starting_structure": "a calculated one from the Alexandria database"}, "values": {"sites": {"Ir1": {"isomer_shift_mm_per_s": 1.38, "quadrupole_splitting_mm_per_s": null, "contact_hyperfine_field_T": null}, "Ir2": {"isomer_shift_mm_per_s": 1.63, "quadrupole_splitting_mm_per_s": null, "contact_hyperfine_field_T": null}, "Ir3": {"isomer_shift_mm_per_s": 1.72, "quadrupole_splitting_mm_per_s": null, "contact_hyperfine_field_T": null}}, "mean_isomer_shift_mm_per_s": 1.58}, "ground_state": {"method": "r²SCAN", "program": "dft", "energy_above_hull_meV_per_atom": 26, "magnetic_order": "antiferromagnetic", "kind_of_order_is_decided_in_this_method": false}, "notes_on_the_results": {"notes": ["The parameters are for atoms at rest. They are calculated with harder PAW data than usual. Velocities are for the γ ray of 73 keV. A site's number counts its element's sites in the structure's order.", "At Ir1 the quadrupole splitting comes out as 0.20 mm/s in size. That isn't given as a value, since a coarser mesh of k-points changes it by 0.13 mm/s.", "At Ir1 the calculation gives a contact hyperfine field of size 40.5 T.", "At Ir2 the quadrupole splitting comes out as 0.05 mm/s in size. That isn't given as a value, since a coarser mesh of k-points changes it by 0.11 mm/s.", "At Ir2 the calculation gives a contact hyperfine field of size 27.4 T.", "At Ir3 the quadrupole splitting comes out as 0.08 mm/s in size. That isn't given as a value, since a coarser mesh of k-points changes it by 0.25 mm/s.", "At Ir3 the calculation gives a contact hyperfine field of zero.", "The remaining notes are on the crystal's structure and ground state.", "The crystal lies 26 meV per atom above another structure of this formula, one built by analogy with a form of Dy₄Ir₃Ag, in space group R-3m.", "The magnetic order is undecided, since the lowest states are too close to rank with confidence. DFT often gives a metal weak moments that the real one lacks, so this one's may not be real."]}, "run_times": {"this_property": ["r²SCAN single point with electric field gradients, 2 runs (16 atoms, spin-polarised, 800 eV cutoff): 4.6 min (250 k-points) and 7.2 min (588 k-points) on 16 vCPUs (Intel Xeon)."]}}